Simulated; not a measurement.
{"formula": "LaPdAl11", "space_group": "C2/m", "property": "optical response and colour of a metal", "method": {"name": "r²SCAN", "program": "dft", "known_error": "In our tests on 21 metals, its reflectance near 633 nm missed the measured one by 4 percentage points in the median, but by 19 to 28 in copper, TiN and AuAl₂, and in an earlier test by 38 in VN."}, "notes": ["The spectrum is that of independent particles, without local fields or spin–orbit coupling. The free electrons' damping isn't calculated, but taken as 0.1 eV. The transitions between bands are smeared by 0.1 eV, and their lifetimes, which would smooth peaks and dips, are left out.", "A reflectance is a flat surface's at normal incidence, and the colour is that of its mirror reflection in daylight. They and ε are means over polarisations. The film is free-standing and has that mean ε, and the sunlight is AM1.5G. The sphere is far smaller than the wavelength, and a value for a range is a mean over photon energy.", "r²SCAN misplaces the f levels of La, so the transitions from or to them are unreliable.", "The lowest plasmon is taken as the first energy at which ε₁ rises through zero with an ε₂ under 2, or under 5 if that zero is sharp. The strongest peak of energy loss can lie far higher. Over 8 eV ε₁ often grazes zero, so the plasmon can be many eV wide, and another zero could have counted. Its energy hasn't been tested against measurement."], "values": {"unscreened_plasma_energy_of_free_electrons_eV": 5.93, "least_unscreened_plasma_energy_over_polarisations_eV": 4.83, "polarisation_of_plasmon_and_onset": "in the direction in which the crystal conducts best", "lowest_plasmon_eV": 14.91, "interband_onset_eV": null, "reflectance_percent": {"450 nm": 74, "550 nm": 77, "633 nm": 78, "650 nm": 79}, "permittivity_at_633_nm": {"ε1": -27, "ε2": 29}, "interband_ε2": {"0.5 eV": 159, "0.75 eV": 111, "1 eV": 82, "1.25 eV": 61, "1.5 eV": 44, "2 eV": 27, "3 eV": 14, "5 eV": 4.7}, "plasmonic_quality_−ε1/ε2_at_633_nm": 0.95, "colour_CIELAB": {"L*": 90, "a*": 0, "b*": 2, "C*": 2}, "sunlight_absorbed_by_an_opaque_piece_percent": 21, "daylight_through_a_10_nm_film_percent": 13, "width_of_hyperbolic_range_eV": 0.0, "absorption_of_a_small_sphere_in_water_um2_per_um3": {"400 to 700 nm": 8.1, "700 to 1350 nm": 1.8}, "mean_interband_ε2_from_800_to_2500_nm": 86}, "structure": {"cell": {"a": 5.198, "b": 12.76, "c": 7.254, "beta": 109.82}, "sites": [["La", "2a", 0, 0, 0], ["Pd", "2d", 0, 0.5, 0.5], ["Al", "2c", 0, 0, 0.5], ["Al", "4e", 0.25, 0.25, 0], ["Al", "8j", 0.1111, 0.3893, 0.2299], ["Al", "8j", 0.174, 0.1777, 0.3568]], "relaxed_in": "r²SCAN", "starting_structure": "a calculated one from the Alexandria database"}, "ground_state": {"method": "r²SCAN", "program": "dft", "energy_above_hull_meV_per_atom": 53, "magnetic_order": "none"}, "notes_on_the_results": {"notes": ["The free electrons' plasma energy is 5.93 eV (6.9 at 36° from c, 5.8 at 16° from a and 4.8 along b). The plasmon is given for light polarised in the direction in which the crystal conducts best. With the transitions between bands, the lowest plasmon lies at 14.91 eV, where that polarisation's ε₁ rises through zero and ε₂, with the free electrons' part, is 0.24.", "For light polarised in the direction in which the crystal conducts best, the ε₂ of the transitions between bands is already over 1 at 0.3 eV, the lowest energy that is looked at, so no onset is given. A clear window, in which it stays under 1 just above the plasmon, is looked for only where the plasmon lies under 5 eV.", "At 633 nm, depending on the polarisation, the reflectance runs from 73 to 83%, a contrast of 10 points.", "The absorption of a small sphere of it in water has no strong, clear peak between 0.5 and 5 eV, but rises to 70 μm² per μm³ by 5 eV. The sphere's plasmon needs ε₁ near −3.5 and a small ε₂."]}, "run_times": {"this_property": ["r²SCAN single point with independent-particle optics (13 atoms, 324 k-points, 118 bands, k·p interpolation between the k-points): 44 s on 16 vCPUs (AMD EPYC)."]}}